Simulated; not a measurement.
{"formula": "LaPd4Au2", "space_group": "I4/mmm", "property": "relaxed structure and formation energy", "method": {"name": "r²SCAN", "program": "dft", "known_error": "On alloys and other crystals with few anions or none in our tests, it missed measured formation enthalpies by 0.05 eV per atom and volumes by 1.5% on average. Its competing phases and elements may have used one too. Put on one zero, their energies agreed within 0.13 meV per atom in nine of ten, but about one magnetic run in fifty ended in another state."}, "notes": ["A learned potential took the relaxation's first steps, and DFT finished it. No distortion of lower symmetry was looked for, except any that an order of spins or orbitals brings, so the crystal may be unstable against one.", "The values with spin–orbit coupling rest on a further run, with no atom moved. All the others leave it out.", "The hull is built from a list of measured and predicted phases of these elements, in the same method. Most of those were relaxed by a learned potential and then loosely by DFT, which in a few left the potential's cell as it was.", "In our tests the cohesive energies of 22 transition metals missed by 0.4 eV per atom on average, and a compound carries its elements' errors in proportion.", "The states at the Fermi level are averaged over about 0.1 eV.", "The formation energy is relative to double hcp La, fcc Pd (ferromagnetic in r²SCAN, unlike the real metal; the moments lower it by about 10 meV per atom) and fcc Au.", "Our list of phases has no other structure of this formula, so none was compared."], "values": {"formation_energy_eV_per_atom": -0.558, "energy_above_hull_meV_per_atom": 20, "cohesive_energy_eV_per_atom": 4.44, "band_gap_eV": 0.0, "states_at_fermi_level_per_eV_per_atom": 0.37, "unenhanced_sommerfeld_coefficient_mJ_per_K2_per_mol_of_atoms": 0.88, "density_g_per_cm3": 12.45, "volume_Å3_per_atom": 18.26, "magnetic_order": "none", "formation_energy_with_spin_orbit_eV_per_atom": -0.566, "band_gap_with_spin_orbit_eV": 0.0, "states_at_fermi_level_with_spin_orbit_per_eV_per_atom": 0.39, "dimensions_of_bonding": 3, "is_polar": false, "nearest_neighbours_Å": {"Pd–Pd": 2.74, "Au–Au": 2.75, "La–Pd": 2.89}, "neighbours": {"La": "12 Pd (4 at 2.89 and 8 at 3.36 Å)", "Pd": "4 Pd (2 at 2.74 and 2 at 2.91 Å), 4 Au at 2.82 Å and 3 La (1 at 2.89 and 2 at 3.36 Å)", "Au": "2 Au at 2.75 Å and 8 Pd at 2.82 Å"}, "shortest_distances_of_other_pairs_Å": {"La–Au": 3.68}, "lowest_mixture_of_other_formulas": [{"formula": "La2Pd7Au3", "space_group": "Pmm2", "share_of_atoms": 0.857, "formation_energy_eV_per_atom": -0.656, "structure_is_from": "our own calculations"}, {"formula": "PdAu", "space_group": "I4_1/amd", "share_of_atoms": 0.143, "formation_energy_eV_per_atom": -0.111, "structure_is_from": "our own calculations"}], "energy_above_that_mixture_meV_per_atom": 20}, "structure": {"cell": {"a": 6.823, "c": 5.493}, "sites": [["La", "2a", 0, 0, 0], ["Pd", "8h", 0.2994, 0.2994, 0], ["Au", "4d", 0, 0.5, 0.25]], "relaxed_in": "r²SCAN", "before_relaxation": {"source": "a calculated one from the Alexandria database", "space_group": "I4/mmm", "cell": {"a": 6.878, "c": 5.548}, "sites": [["La", "2a", 0, 0, 0], ["Pd", "8h", 0.2995, 0.2995, 0], ["Au", "4d", 0, 0.5, 0.25]]}}, "notes_on_the_results": {"notes": ["The relaxed crystal is itself among the listed phases, one from Alexandria.", "No lower state came from starting with parallel spins."]}, "run_times": {"relaxation_and_ground_state": ["The learned potential PET-MAD, first guess at the structure, which DFT may not use (7 atoms): 13 s on 4 vCPUs (AMD EPYC).", "r²SCAN single point, 5 runs (7 atoms): from 8 s (256 k-points, light settings) to 17 s (256 k-points, spin-polarised, light settings) on 4 vCPUs (AMD EPYC), summing to 61 s.", "r²SCAN relaxation (7 atoms, 7×7×7 k-mesh, 6 steps): 18 s on 4 vCPUs (AMD EPYC).", "r²SCAN relaxation (7 atoms, 9×9×9 k-mesh, 4 steps): 10 s on 16 vCPUs (AMD EPYC).", "r²SCAN single point with band energies (7 atoms, 7×7×7 k-mesh, bands at 163 k-points): 20 s on 4 vCPUs (AMD EPYC).", "r²SCAN single point with density of states (7 atoms, 6×6×6 k-mesh, 12×12×12 k-mesh for the density of states): 13 s on 4 vCPUs (AMD EPYC).", "r²SCAN+SOC single point with density of states (7 atoms, 6×6×6 k-mesh, 12×12×12 k-mesh for the density of states): 17 s on 16 vCPUs (AMD EPYC).", "Together these used 16 vCPU-minutes."]}}